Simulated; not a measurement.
{"formula": "RbHf2Br9", "space_group": "P2/c", "property": "band gap under pressure", "method": {"name": "r²SCAN+rVV10, from cells of slightly less and more volume with the shape and atoms relaxed, at 0 K", "program": "dft", "known_error": "In our tests of r²SCAN on nine mostly stiff crystals without moments, the gap's dE/d ln V was on average 1.0 eV from the measured one and its dE/dP 7 meV per GPa, though a soft crystal's error per GPa can be many times that."}, "notes": ["The slopes leave out spin–orbit coupling, which can change them.", "The remaining notes are on the crystal's structure and ground state.", "The gap of a halide in r²SCAN+rVV10 is typically 25 to 35% too narrow, by our tests."], "structure": {"cell": {"a": 9.884, "b": 6.639, "c": 12.816, "beta": 112.66}, "sites": [["Rb", "2e", 0, 0.0885, 0.25], ["Hf", "4g", 0.3222, 0.2433, 0.6315], ["Br", "2f", 0.5, 0.4535, 0.25], ["Br", "4g", 0.1034, 0.3977, 0.6552], ["Br", "4g", 0.2001, 0.0884, 0.0548], ["Br", "4g", 0.2904, 0.4007, 0.4469], ["Br", "4g", 0.4124, 0.0873, 0.8464]], "relaxed_in": "r²SCAN+rVV10", "starting_structure": "a calculated one from the Materials Project"}, "values": {"gap_slope_with_pressure_meV_per_GPa": -77.5, "gap_slope_with_log_volume_eV": 1.05, "least_direct_gap_slope_with_log_volume_eV": 1.06, "hydrostatic_bulk_modulus_GPa": 13.6}, "ground_state": {"method": "r²SCAN+rVV10", "program": "dft", "energy_above_hull_meV_per_atom": 3, "band_gap_eV": 3.35, "band_gap_with_spin_orbit_eV": 3.28, "magnetic_order": "none"}, "notes_on_the_results": {"notes": ["With 2% less and more volume (steps of 0.02 in ln V), and the shape and atoms relaxed, the pressure changes by +0.29 and −0.25 GPa, which is a bulk modulus of 13.6 GPa. Each 1% of volume changes a by 0.34%, b by 0.44% and c by 0.28%, and the angles too.", "The r²SCAN+rVV10 gap changes by −22 meV when squeezed and by +20 meV when stretched, so dE/d ln V is 1.05 eV and dE/dP is −77.5 meV per GPa.", "The least direct gap changes by −23 meV when squeezed and by +20 meV when stretched, so its dE/d ln V is 1.06 eV and its dE/dP is −77.8 meV per GPa."]}, "run_times": {"this_property": ["r²SCAN+rVV10 relaxation in a fixed cell, 7 runs (24 atoms, 48 k-points): from 19 s (1 step) to 47 s (5 steps) on 16 vCPUs (AMD EPYC), summing to 3.9 min.", "r²SCAN+rVV10 single point with band energies, 3 runs (24 atoms, 12 k-points, bands at 37 k-points): 16 to 18 s each on 16 vCPUs (AMD EPYC), summing to 52 s.", "Together these used 76 vCPU-minutes."]}}